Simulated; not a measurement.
{"step": "N(CH3)2* + N2H4* → HN(CH3)2* + NH2NH*", "face": "W(110)", "about": "Part of a network of reactions for the thermal atomic layer deposition of W on itself. The slab was cut from the crystal at rev-vdW-DF2's lattice (a = 3.172 Å), and is 6.7 Å thick, with its lowest 50% of atoms held. In rev-vdW-DF2's tests of this slab with Cl, CO and an adatom, a finer k-mesh than the energies' moved an energy of adsorption by up to 0.04 eV (2.1%), a wider cell (where the site was the same) by 0.010 eV (0.5%), and more held layers by 0.02 eV (0.8%), where the percentages are of those energies' mean size.", "method": "Plane-wave PAW DFT in our DFT code. rev-vdW-DF2 made the structures and vibrations, from starts that learned potentials proposed, and r²SCAN+rVV10, optB88-vdW and RPBE are single points on those structures. optB88-vdW is close kin to rev-vdW-DF2, so their agreement shows little, and RPBE has no dispersion, so it binds large fragments too weakly. A star marks what is adsorbed. Each fragment is alone in its cell on a clean face, where a film that grows is crowded and rough. Energies are electronic, with no zero-point energy unless they say so. The slab is W64, with its lowest 32 atoms held, in a cell of 1.14 nm² by 25 Å, with a dipole correction. Its k-mesh is 3×3 for structures and 3×3 for energies, which are extrapolated from a Gaussian smearing of 0.2 eV. Each energy had a search for lower electronic states. rev-vdW-DF2's also tested for a magnet, and the other methods have spin only where it found one. Wavenumbers are with the slab held still, so by the reduced mass the stretch of a bond to one of its atoms is too low, by up to about half where that atom is much the lighter. Reactants and products are each at their lowest found, and apart, from runs that aren't among those timed here. Atoms count as bonded within 1.22 times the sum of their covalent radii plus 0.1 Å, and hollows of different stacking aren't told apart.", "search": "The learned potential PET-MAD began 18 scans and 40 guesses with the bonds half made, and refined the lowest, which it also tried at 24 other places. Another learned potential climbed from 32 copies of the lowest tops. DFT tried 2 of the lowest paths, and a lower one may exist. Moves between sites and conformers are taken to be faster than the step. One calculator jumped between all these structures, which is the likely cause of any warning on its trajectory's energy.", "known_errors": ["Against 15 barriers of small molecules on Ru, Rh, Ir and NiAl, derived from measurements (three are those of functionals that match molecular beams, one of them RPBE), the mean absolute error was 0.41 eV (46% of the mean size) in rev-vdW-DF2, 0.50 (55%) in r²SCAN+rVV10, 0.35 (39%) in optB88-vdW and 0.16 (18%) in RPBE. On average rev-vdW-DF2 put the 7 from the gas 0.56 eV (77%) too low, the 5 splittings on the surface 0.29 eV (31%) too low and the 3 recombinations 0.28 eV (22%) too high. In rev-vdW-DF2, 29 differences between them of over 0.2 eV (0.87 on average) were 58% off, and 86% had the right sign. So rev-vdW-DF2 missed our pass mark (0.2 eV and 25%, with differences under 50% off and 85% right in sign). RPBE met it. Trends between faces are barely tested. No measured case had a halogen, a precursor or a large ligand, or was on Mo or a silicide.", "A random 162 steps were searched again on PET-MAD alone, about three times as hard and from another seed. In rev-vdW-DF2 its top was over 0.1 eV lower (about 14% of a typical barrier) in 24, and that much higher in 11. Only 10 of the lower ones were converged saddles that lead to the products, and those were at most 0.5 eV lower.", "As a test of the program alone, VASP made r²SCAN+rVV10 single points on the same structures for 1099 steps of smaller fragments without spin. Its barriers differed from our DFT code's by a mean 0.004 eV (0.6% of their mean size), and by at most 0.03."], "outcome": "The top is a saddle that was converged on DFT's forces, with a negative curvature along its mode. DFT relaxations from its two sides gave the structures before and after it. Those could stop at 0.05 eV/Å, so either may be a shelf and no true minimum.", "top_above_the_reactants_eV": {"rev-vdW-DF2": 0.53, "r²SCAN+rVV10": 0.61, "optB88-vdW": 0.49, "RPBE": 0.53, "range": "0.12 eV, 22% of their mean size (0.12 eV without RPBE)"}, "reaction_energy_eV": {"rev-vdW-DF2": -0.6, "r²SCAN+rVV10": -0.62, "optB88-vdW": -0.62, "RPBE": -0.73, "range": "0.13 eV, 20% of their mean size (0.02 eV without RPBE)", "signs": "agree"}, "rates": {"about": "By transition-state theory, at kT/h over the highest in free energy of the top and the two sides, with no tunnelling, diffusion or count of equivalent paths. Where two fragments meet, a constant is per site, and is to be multiplied by both coverages. The adsorbate's atoms vibrate harmonically on a rigid slab, with imaginary modes and those under 50 cm⁻¹ raised to that, which understates the entropy of what is loosely bound.", "°C": [200, 300, 400], "forward": {"rev-vdW-DF2_zero_point_change_to_the_top_eV": -0.1, "rev-vdW-DF2_prefactor_over_the_top_at_300_°C_per_s": "3.1e+12", "log10_rate_constant_per_s": {"rev-vdW-DF2": [7.9, 8.7, 9.3], "r²SCAN+rVV10": [7.0, 8.0, 8.7], "optB88-vdW": [8.3, 9.0, 9.5], "RPBE": [7.9, 8.7, 9.3], "range": [1.3, 1.0, 0.8], "range_without_RPBE": [1.3, 1.0, 0.8]}}, "backward": {"rev-vdW-DF2_zero_point_change_to_the_top_eV": -0.17, "rev-vdW-DF2_prefactor_over_the_top_at_300_°C_per_s": "3.0e+12", "log10_rate_constant_per_s": {"rev-vdW-DF2": [2.2, 4.0, 5.3], "r²SCAN+rVV10": [1.1, 3.1, 4.5], "optB88-vdW": [2.3, 4.1, 5.4], "RPBE": [0.8, 2.9, 4.3], "range": [1.5, 1.2, 1.1], "range_without_RPBE": [1.2, 1.0, 0.9]}}}, "in_rev-vdW-DF2": {"apart": {"N(CH3)2*": "N to 2 W", "N2H4*": "N to 1 W (×2)", "HN(CH3)2*": "N to 1 W", "NH2NH*": "N to 2 W; N to 1 W"}, "along_the_path": {"before": {"eV_against_the_top_on_the_structures_mesh": -0.07, "parting_N10–H12_Å": 1.06, "forming_N5–H12_Å": 1.79, "bonded": "N to 1 W (×3)"}, "top": {"eV_against_the_top_on_the_structures_mesh": 0.0, "parting_N10–H12_Å": 1.22, "forming_N5–H12_Å": 1.38, "bonded": "N to 1 W (×3)"}, "after": {"eV_against_the_top_on_the_structures_mesh": -0.24, "parting_N10–H12_Å": 1.76, "forming_N5–H12_Å": 1.06, "bonded": "N to 1 W (×3)"}}, "at_the_top": {"bonds_to_the_slab_Å": {"N5–W(s)": [2.16], "N10–W(s)": [2.2], "N13–W(s)": [2.28]}, "own_bonds_Å": {"C1–N5": 1.47, "N5–C6": 1.47, "N10–H12": 1.22, "N10–N13": 1.46}, "bader_charge_e": -0.52, "bader_charges_e": {"C1": 0.3, "N5": -1.1, "C6": 0.3, "N10": -0.8, "N13": -0.75}, "work_function_eV": {"clean": 5.02, "with_it": 3.74}, "d_band_centre_of_the_bonded_atoms_when_clean_eV": 0.0, "largest_move_of_a_slab_atom_Å": 0.16, "wavenumbers_cm-1": "828i 59 115 134 174 212 227 241 275 298 304 358 438 490 543 656 717 894 906 1009 1052 1072 1102 1104 1176 1185 1278 1366 1390 1400 1416 1422 1434 1462 1545 1663 2839 2847 2903 2908 2912 2919 3236 3315 3330", "structure_Å": "C1 0.00 0.00 3.00; H2 0.03 0.27 4.07; H3 -0.08 -1.10 2.91; H4 -0.92 0.44 2.57; N5 1.18 0.52 2.30; C6 2.38 0.15 3.07; H7 2.54 -0.94 3.08; H8 3.29 0.60 2.61; H9 2.30 0.50 4.12; N10 0.99 3.09 2.19; H11 0.46 3.63 2.88; H12 1.02 1.88 2.37; N13 2.40 3.46 2.21; H14 2.91 2.92 2.93; H15 2.50 4.46 2.44; W(s) 1.25 0.50 0.15; W(s) 0.33 3.20 0.09; W(s) 3.13 3.17 0.07"}}, "run_times": ["a search for a fragment's poses with the learned potential PET-MAD (73 atoms): 294 s on 16 vCPUs (AMD EPYC).", "a search for a step's saddles with the learned potential PET-MAD (79 atoms): 1,109 s on 16 vCPUs (AMD EPYC).", "rev-vdW-DF2 search for a saddle and its ends in our DFT code, with the learned potential PET-MAD choosing the steps (79 atoms): 862 s on 16 vCPUs (AMD EPYC).", "rev-vdW-DF2 relaxation of a slab in our DFT code (64 atoms): 78 s on 16 vCPUs (Intel Xeon).", "rev-vdW-DF2 single point on a slab in our DFT code, with a search for lower electronic states, 3 runs (64 to 79 atoms): 122 to 648 s each on 16 vCPUs (AMD EPYC, Intel Xeon).", "r²SCAN+rVV10 single point on a slab in our DFT code, with a search for lower electronic states, 2 runs (64 to 79 atoms): 151 to 177 s each on 16 vCPUs (AMD EPYC).", "optB88-vdW single point on a slab in our DFT code, with a search for lower electronic states, 2 runs (64 to 79 atoms): 45 to 94 s each on 16 vCPUs (AMD EPYC, Intel Xeon).", "RPBE single point on a slab in our DFT code, with a search for lower electronic states, 2 runs (64 to 79 atoms): 29 to 175 s each on 16 vCPUs (AMD EPYC, Intel Xeon).", "searches for saddles and their ends with a learned potential, and not DFT (79 atoms): 17 s on one shared H100.", "rev-vdW-DF2 force constants of an adsorbate by finite differences in our DFT code, 3 runs (79 atoms): 890 to 2,600 s each on 16 vCPUs (AMD EPYC, Intel Xeon)."]}